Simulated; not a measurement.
{"series": "Capture at the levels of Au_Mg in rock-salt MgO", "what_changes": "the charge", "about": "These values are gathered from the members' own records, and the series may have further members that aren't given here. A pair of members is compared in the methods that have both. The methods disagree on it if two put it in opposite orders, each by more than any stated margin, and it's otherwise too close to tell if one is within that margin. Signs are counted likewise. A percentage is null where the mean size is within the margin. Agreement between methods doesn't show that they're right.", "quantities": [{"quantity": "the level above the valence band, in eV", "methods_and_checks": ["DFT, in supercells of 120 to 224 sites, with the screened hybrid HSE06, r²SCAN with 1/ε∞ of exact exchange (DD-r²SCAN), the middle-range hybrid HISS and plain r²SCAN. Each has its own band edges and its own curves, along the line between the two charges' minima. A small v is a vacancy. HSE06's levels passed their lab check, missing 55 measured ones, mostly in Si, Ge and GaN, by 0.13 eV on average (10% of the gap), while HISS's and r²SCAN's failed it. HSE06's differences within a host missed by 0.14 eV, nearly their own mean size, its only three in oxides were about 0.4 eV too shallow, and no gate oxide or silicon nitride was checked."], "members": [{"member": "(+3/+2)", "HSE06": 0.75, "DD-r²SCAN": 1.61, "HISS": 1.23, "r²SCAN": 0.05}, {"member": "(+2/+1)", "note": "Its own record has further notes.", "HSE06": 1.37, "DD-r²SCAN": 2.17, "HISS": 1.84, "r²SCAN": 0.68}, {"member": "(+1/0)", "note": "Its own record has further notes.", "HSE06": 2.41, "DD-r²SCAN": 3.42, "HISS": 2.94, "r²SCAN": 1.82}, {"member": "(0/-1)", "HSE06": 3.42, "DD-r²SCAN": 4.52, "HISS": 4.11, "r²SCAN": 2.77}], "agreement": {"margin": 0.03, "all methods": {"on_each_member's_sign": {"agree": 4, "disagree": 0}, "on_each_pair's_order": {"agree": 6, "disagree": 0}}, "DD-r²SCAN against HSE06": {"on_each_member's_sign": {"agree": 4, "disagree": 0}, "on_each_pair's_order": {"agree": 6, "disagree": 0}, "mean_difference": 0.942, "mean_absolute_difference_as_percent_of_the_mean_size": 47.4, "mean_absolute_difference_in_changes_between_members_as_percent_of_their_mean_size": 11.6}, "HISS against HSE06": {"on_each_member's_sign": {"agree": 4, "disagree": 0}, "on_each_pair's_order": {"agree": 6, "disagree": 0}, "mean_difference": 0.542, "mean_absolute_difference_as_percent_of_the_mean_size": 27.3, "mean_absolute_difference_in_changes_between_members_as_percent_of_their_mean_size": 7.8}, "r²SCAN against HSE06": {"on_each_member's_sign": {"agree": 4, "disagree": 0}, "on_each_pair's_order": {"agree": 6, "disagree": 0}, "mean_difference": -0.657, "mean_absolute_difference_as_percent_of_the_mean_size": 33.1, "mean_absolute_difference_in_changes_between_members_as_percent_of_their_mean_size": 4.1}}}, {"quantity": "the mean of the two charges' relaxation energies, in eV", "methods_and_checks": ["DFT, in supercells of 120 to 224 sites, with the screened hybrid HSE06, r²SCAN with 1/ε∞ of exact exchange (DD-r²SCAN), the middle-range hybrid HISS and plain r²SCAN. Each has its own band edges and its own curves, along the line between the two charges' minima. A small v is a vacancy. These missed their lab check: 20 in HSE06, mostly in GaN, were too large by 0.17 eV on average (53% of their mean), as an offset and not a factor, though changes within a host were good to 28%."], "members": [{"member": "(+3/+2)", "HSE06": 1.54, "DD-r²SCAN": 1.7, "HISS": 1.71, "r²SCAN": 1.29}, {"member": "(+2/+1)", "note": "Its own record has further notes.", "HSE06": 1.51, "DD-r²SCAN": 1.65, "HISS": 1.66}, {"member": "(+1/0)", "note": "Its own record has further notes.", "HSE06": 1.3, "HISS": 1.43, "r²SCAN": 1.21}, {"member": "(0/-1)", "HSE06": 1.37, "DD-r²SCAN": 1.48, "HISS": 1.5, "r²SCAN": 1.28}]}, {"quantity": "the classical barrier to capturing an electron, in eV, where the level is in the gap and the curves give one under 2.5", "methods_and_checks": ["DFT, in supercells of 120 to 224 sites, with the screened hybrid HSE06, r²SCAN with 1/ε∞ of exact exchange (DD-r²SCAN), the middle-range hybrid HISS and plain r²SCAN. Each has its own band edges and its own curves, along the line between the two charges' minima. A small v is a vacancy. These missed their lab check: half of 16 in HSE06 were 0.12 to 2.3 eV where the measured activation energy is under 0.09, so a high one doesn't show that the real capture is slow."], "members": [{"member": "(+3/+2)", "note": "HSE06's is over 2.5."}, {"member": "(+2/+1)", "note": "Its own record has further notes."}, {"member": "(+1/0)", "note": "Its own record has further notes. HSE06's, HISS's and r²SCAN's rest on an extended curve."}, {"member": "(0/-1)"}]}, {"quantity": "the classical barrier to capturing a hole, in eV, where the level is in the gap and the curves give one under 2.5", "methods_and_checks": ["DFT, in supercells of 120 to 224 sites, with the screened hybrid HSE06, r²SCAN with 1/ε∞ of exact exchange (DD-r²SCAN), the middle-range hybrid HISS and plain r²SCAN. Each has its own band edges and its own curves, along the line between the two charges' minima. A small v is a vacancy. These missed their lab check: half of 16 in HSE06 were 0.12 to 2.3 eV where the measured activation energy is under 0.09, so a high one doesn't show that the real capture is slow."], "members": [{"member": "(+3/+2)", "DD-r²SCAN": 0.0, "HISS": 0.03}, {"member": "(+2/+1)", "note": "Its own record has further notes. DD-r²SCAN's, HISS's and r²SCAN's rest on an extended curve.", "HSE06": 0.0, "DD-r²SCAN": 0.07, "HISS": 0.01, "r²SCAN": 0.07}, {"member": "(+1/0)", "note": "Its own record has further notes."}, {"member": "(0/-1)", "note": "HSE06's, DD-r²SCAN's, HISS's and r²SCAN's rest on an extended curve."}]}]}